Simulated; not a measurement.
{"formula": "NaY(BH4)4", "space_group": "Cmcm", "property": "band gap under pressure", "method": {"name": "r²SCAN, from cells of slightly less and more volume with the shape and atoms relaxed, at 0 K", "program": "dft", "known_error": "In our tests of r²SCAN on nine mostly stiff crystals without moments, the gap's dE/d ln V was on average 1.0 eV from the measured one and its dE/dP 7 meV per GPa, though a soft crystal's error per GPa can be many times that."}, "notes": ["The remaining notes are on the crystal's structure and ground state.", "The gap in r²SCAN is typically 20 to 30% too narrow, by our tests."], "caution": "Some of these results are doubtful; see the notes after them.", "structure": {"cell": {"a": 8.393, "b": 12.166, "c": 9.037}, "sites": [["Na", "4a", 0, 0, 0], ["Y", "4c", 0, 0.3496, 0.25], ["B", "8f", 0, 0.2316, 0.0286], ["B", "8g", 0.2424, 0.466, 0.25], ["H", "8f", 0, 0.1766, 0.5813], ["H", "8f", 0, 0.3296, 0.5046], ["H", "8g", 0.1374, 0.0197, 0.25], ["H", "8g", 0.2284, 0.867, 0.25], ["H", "16h", 0.1184, 0.2151, 0.1066], ["H", "16h", 0.1601, 0.4858, 0.1405]], "relaxed_in": "r²SCAN", "starting_structure": "a calculated one from the Materials Project"}, "values": {"gap_slope_with_pressure_meV_per_GPa": -310, "gap_slope_with_log_volume_eV": 2.27, "least_direct_gap_slope_with_log_volume_eV": 2.63, "hydrostatic_bulk_modulus_GPa": 7.3}, "ground_state": {"method": "r²SCAN", "program": "dft", "energy_above_hull_meV_per_atom": 15, "band_gap_eV": 6.25, "magnetic_order": "none"}, "notes_on_the_results": {"notes": ["With 2% less and more volume (steps of 0.02 in ln V), and the shape and atoms relaxed, the pressure changes by +0.16 and −0.13 GPa, which is a bulk modulus of 7.3 GPa. Each 1% of volume changes a by 0.17%, b by 0.37% and c by 0.46%.", "The r²SCAN gap changes by −46 meV when squeezed and by +45 meV when stretched, so dE/d ln V is 2.27 eV and dE/dP is −310.4 meV per GPa.", "The least direct gap changes by −54 meV when squeezed and by +51 meV when stretched, so its dE/d ln V is 2.63 eV and its dE/dP is −359.8 meV per GPa.", "Its elastic constants didn't settle whether the structure is mechanically stable, and these results are for it with its symmetry kept."]}, "run_times": {"this_property": ["r²SCAN relaxation in a fixed cell, 6 runs (44 atoms, 96 k-points): from 5 s (1 step) to 54 s (5 steps) on 16 vCPUs, summing to 2.4 min.", "r²SCAN single point with band energies, 3 runs (44 atoms, 3×3×3 k-mesh): from 5 s (bands at 29 k-points) to 12 s (bands at 30 k-points) on 16 vCPUs, summing to 23 s.", "Together these used 45 vCPU-minutes."]}}